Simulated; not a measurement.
{"formula": "AgCrZrS4", "space_group": "Imma", "property": "band gap", "method": {"name": "HSE06, without phonons or spin–orbit coupling", "program": "dft", "known_error": "In our tests on 44 magnetic insulators of 3d metals, HSE06 missed the measured gap, mostly an edge of absorption, by 0.7 eV on average, and was usually too wide."}, "notes": ["Whether the gap is direct is judged in the zone of the magnetic cell, which is twice as large as the crystal's primitive cell and folds its bands.", "HSE06 can open a false gap in a magnetic chalcogenide, pnictide or intermetallic compound of V, Cr, Fe, Co or Ni that is really a metal, or make a real gap far too wide: in one of our tests three times the measured one.", "The remaining notes are on the crystal's structure and ground state.", "r²SCAN can choose the wrong magnetic order, or give one to a crystal that really has none."], "caution": "The crystal's structure or ground state is in some doubt; see the notes after the results.", "structure": {"cell": {"a": 7.368, "b": 7.526, "c": 10.385}, "sites": [["Ag", "4e", 0, 0.25, 0.6387], ["Cr", "4c", 0.25, 0.25, 0.25], ["Zr", "4a", 0, 0, 0], ["S", "8h", 0, 0.0365, 0.2457], ["S", "8i", 0.2371, 0.25, 0.0137]], "relaxed_in": "r²SCAN", "starting_structure": "a calculated one from the Materials Project"}, "values": {"band_gap_eV": 1.41, "gap_type": "direct", "least_direct_gap_eV": 1.41}, "ground_state": {"method": "r²SCAN", "program": "dft", "energy_above_hull_meV_per_atom": 6, "band_gap_eV": 0.88, "magnetic_order": "antiferromagnetic"}, "notes_on_the_results": {"notes": ["The remaining notes are on the crystal's structure and ground state.", "The crystal's relaxation began in space group Ima2 with 14 atoms in the primitive cell, and ended within 0.03 Å of the higher symmetry of space group Imma.", "Learned potentials relaxed some other structures of this formula and put them higher, and DFT didn't calculate them, so one may still be lower."]}, "run_times": {"this_property": ["HSE06 single point with band energies (28 atoms, 18 k-points, bands at 6 k-points, spin-polarised): 74 s on 32 vCPUs (Intel Xeon)."]}}